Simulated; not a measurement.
{"formula": "Ba2TiSi2O8", "space_group": "P4bm", "property": "vacancy", "of": {"defect": "O vacancy", "site": ["O", "4c", 0.3736, 0.8736, 0.7884], "charge": 0}, "method": {"name": "r²SCAN supercell, relaxed in a fixed cell", "program": "dft", "known_error": "In 25 pure metals the vacancy's energy was 0.3 eV from the measured one on average and up to 1.1 eV off, and O's in twelve oxides 0.8 eV and up to 1.9; no alloy or metallic compound was checked, and of magnetic compounds only two oxides, whose O vacancies were 0.3 and 0.9 eV too high."}, "notes": ["It is in a supercell of 78 atoms that repeats every 10.0 Å.", "In the compound the chemical potential of O is at most its element's, and wherever it is lower, the vacancy costs less by as much.", "Only the neutral defect was calculated, though in a crystal with a gap a charged one may cost less.", "An element's sites are numbered in the order in which the structure lists them.", "The remaining notes are on the crystal's structure and ground state.", "In a wide-gap oxide of Ti, V, Nb, Ta, Mo or W, the gap in r²SCAN is typically 0 to 15% below the measured edge of absorption, by our tests."], "values": {"formation_energy_with_its_atom_put_in_its_element_eV": 5.73, "the_same_with_no_atom_moved_eV": 6.03, "element_as": "O₂ molecules", "change_of_net_moment_muB": 0.0}, "structure": {"cell": {"a": 8.552, "c": 5.214}, "sites": [["Ba", "4c", 0.1731, 0.6731, 0], ["Ti", "2a", 0, 0, 0.4596], ["Si", "4c", 0.3719, 0.8719, 0.4831], ["O", "2a", 0, 0, 0.7833], ["O", "2b", 0.5, 0, 0.3673], ["O", "4c", 0.3736, 0.8736, 0.7884], ["O", "8d", 0.0772, 0.2073, 0.3518]], "relaxed_in": "r²SCAN", "starting_structure": "a measured one from the Crystallography Open Database"}, "ground_state": {"method": "r²SCAN", "program": "dft", "energy_above_hull_meV_per_atom": 0, "magnetic_order": "none"}, "notes_on_the_results": {"notes": ["Of the sites that DFT relaxed, the cheapest is O3.", "Relaxing moves the nearest atom, Si, by 0.16 Å inwards.", "The crystal's gap in r²SCAN is 4.39 eV, and the vacancy leaves 2.0 electrons in it, about 2.0 eV above the valence band.", "A learned potential (PET-OMat) gave DFT its first guesses, and looked for other minima only at other sites. Also relaxed: O1, 0.12 eV higher (its largest move is Ti's 1.12 Å, its shortest new contact is O–Ti at 1.98 Å and its highest filled level lies about 4.0 eV above the valence band); O2, 0.16 eV higher (its largest move is Si's 0.28 Å, its shortest new contact is Si–Si at 2.55 Å and its highest filled level lies about 1.0 eV above the valence band); O4, 0.17 eV higher (its largest move is Si's 0.32 Å and its highest filled level lies about 2.0 eV above the valence band)."]}, "run_times": {"this_property": ["The learned potential PET-OMat, relaxations of a supercell with a vacancy (77 atoms, 4 defect positions): 4.0 min on 16 vCPUs (AMD EPYC).", "r²SCAN relaxation in a fixed cell, 9 runs (9 k-points): from 27 s (78 atoms, 5 steps) to 2.4 min (77 atoms, spin-polarised, 10 steps) on 16 vCPUs (AMD EPYC), summing to 9.9 min.", "r²SCAN single point, 19 runs (77 atoms): from 16 s (9 k-points) to 1.7 min (9 k-points, spin-polarised) on 16 vCPUs (AMD EPYC), summing to 15 min.", "r²SCAN single point, 2 runs (26 atoms): 18 s (27 k-points) and 25 s (48 k-points) on 4 vCPUs (AMD EPYC).", "Together these used 7.7 vCPU-hours.", "Its runs, timed or not, include those on the perfect crystal, but not any shared ones behind its element's energy."]}}